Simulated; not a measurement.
{"formula": "SrNi2Ga3", "space_group": "Cmcm", "property": "Bader charges", "method": {"name": "r²SCAN, with Bader's analysis of the density", "program": "our DFT code", "known_error": "In our tests on over 100 crystals, our DFT code's and VASP's mean charges of an element differed by 0.01 e in the median, and by about 0.3 e at most, in perchlorates, where our DFT code's match a calculation with all the electrons."}, "notes": ["Sites are numbered by element in the order of the structure's list, and are given only where an element's atoms differ by 0.05 e or more.", "A Bader charge is not an oxidation state: in a salt it's usually smaller, and in an alloy it also counts how the atoms share the space.", "Our own script averages the atoms' charges, and gives any maximum of the density on a bond between two like atoms of a non-metal or metalloid to those atoms.", "Electrons between the atoms, as in an electride, count as an atom's unless the density has a maximum there."], "values": {"mean_charges_e": {"Sr": 1.31, "Ni": -0.47, "Ga": -0.12}, "charges_of_unlike_sites_e": {"Ga1": -0.06, "Ga2": -0.16}, "mean_basin_volumes_Å3": {"Sr": 18.9, "Ni": 14.9, "Ga": 17.6}}, "structure": {"cell": {"a": 10.207, "b": 7.769, "c": 5.123}, "sites": [["Sr", "4c", 0, 0.1577, 0.25], ["Ni", "8e", 0.2997, 0, 0], ["Ga", "4c", 0, 0.5667, 0.25], ["Ga", "8g", 0.1967, 0.778, 0.25]], "relaxed_in": "r²SCAN", "starting_structure": "a calculated one from the Open Quantum Materials Database"}, "ground_state": {"method": "r²SCAN", "program": "our DFT code", "energy_above_hull_meV_per_atom": 0, "magnetic_order": "none"}, "run_times": {"this_property": ["Our DFT code, r²SCAN single point with Bader charges (12 atoms, 480 k-points): 14 s on 16 vCPUs (AMD EPYC)."]}}